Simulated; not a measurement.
{"formula": "Ti3Zn2In", "space_group": "P4/mmm", "property": "Bader charges", "method": {"name": "r²SCAN, with Bader's analysis of the density", "program": "our DFT code", "known_error": "In our tests on over 100 crystals, our DFT code's and VASP's mean charges of an element differed by 0.01 e in the median, and by about 0.3 e at most, in perchlorates, where our DFT code's match a calculation with all the electrons."}, "notes": ["Sites are numbered by element in the order of the structure's list, and are given only where an element's atoms differ by 0.05 e or more.", "A Bader charge is not an oxidation state: in a salt it's usually smaller, and in an alloy it also counts how the atoms share the space.", "Our own script averages the atoms' charges, and gives any maximum of the density on a bond between two like atoms of a non-metal or metalloid to those atoms.", "Electrons between the atoms, as in an electride, count as an atom's unless the density has a maximum there.", "The remaining notes are on the crystal's structure and ground state.", "r²SCAN can give a metal moments that are too large, or that the real one lacks, and can choose the wrong order."], "caution": "The crystal's structure or ground state is in some doubt; see the notes after the results.", "values": {"mean_charges_e": {"Ti": 0.98, "Zn": -1.07, "In": -0.82}, "charges_of_unlike_sites_e": {"Ti1": 1.03, "Ti2": 0.96}, "mean_basin_volumes_Å3": {"Ti": 12.8, "Zn": 19.1, "In": 23.6}}, "structure": {"cell": {"a": 2.878, "c": 12.069}, "sites": [["Ti", "1a", 0, 0, 0], ["Ti", "2g", 0, 0, 0.3119], ["Zn", "2h", 0.5, 0.5, 0.1576], ["In", "1d", 0.5, 0.5, 0.5]], "relaxed_in": "r²SCAN", "starting_structure": "a calculated one from the Alexandria database"}, "ground_state": {"method": "r²SCAN", "program": "our DFT code", "energy_above_hull_meV_per_atom": 16, "magnetic_order": "antiferromagnetic", "kind_of_order_is_decided_in_this_method": false}, "notes_on_the_results": {"notes": ["The remaining notes are on the crystal's structure and ground state.", "The magnetic order is undecided, since the lowest states are too close to rank with confidence."]}, "run_times": {"this_property": ["Our DFT code, r²SCAN single point with Bader charges (12 atoms, 576 k-points, spin-polarised): 24 s on 16 vCPUs (AMD EPYC)."]}}